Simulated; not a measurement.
{"formula": "CaCr2O7", "space_group": "P2_1", "property": "large polarons", "method": {"name": "r²SCAN, by Fröhlich's model and Feynman's solution of it, from the band masses, the Born charges and the vibrations at Γ", "program": "dft", "known_error": "In our tests on six simple semiconductors and halides, the electrons' coupling lay within 20% of the value that follows from measurements in five (listed by Devreese, arXiv:cond-mat/0004497) and was half of it in CuCl (whose measured phonon we took from memory), and holes, edges of d or f bands and compounds of Pb, Bi or Po weren't tested."}, "notes": ["Masses are in electron masses, at the polar phonons' energy from each band edge, and α is the Fröhlich coupling. The model leaves out short-range forces, which can trap a carrier whatever its α.", "Here k is in the reciprocal vectors of the cell that is given.", "The remaining notes are on the crystal's structure and ground state.", "In a chromate or an alkali metal's vanadate, the gap in r²SCAN can be too wide, as four were by 15 to 23% in our tests."], "caution": "Some of these results are doubtful; see the notes after them.", "structure": {"cell": {"a": 6.745, "b": 7.249, "c": 7.215, "beta": 104.95}, "sites": [["Ca", "2a", 0.1295, 0, 0.0324], ["Cr", "2a", 0.2485, 0.9132, 0.571], ["Cr", "2a", 0.3527, 0.4981, 0.0871], ["O", "2a", 0.1093, 0.9855, 0.7079], ["O", "2a", 0.1745, -0.0011, 0.357], ["O", "2a", 0.198, 0.3215, 0.0368], ["O", "2a", 0.2018, 0.6773, 0.0515], ["O", "2a", 0.2496, 0.6967, 0.5658], ["O", "2a", 0.494, 0.4908, 0.32], ["O", "2a", 0.4921, 0.0022, 0.0467]], "relaxed_in": "r²SCAN", "starting_structure": "a calculated one from the Alexandria database"}, "values": {"electron_frohlich_coupling": null, "electron_polaron_binding_meV": null, "electron_polaron_mass_m_e": null, "hole_frohlich_coupling": 12.1, "hole_polaron_binding_meV": null, "hole_polaron_mass_m_e": null, "mean_longitudinal_polar_phonon_meV": 46}, "ground_state": {"method": "r²SCAN", "program": "dft", "energy_above_hull_meV_per_atom": 41, "magnetic_order": "none"}, "notes_on_the_results": {"notes": ["ε∞ is 2.92 and ε₀ is 5.98, and 1/ε∞ − 1/ε₀, as a mean over directions, is 0.175. The longitudinal polar modes that screen most lie between 16 and 131 meV. One mean stands for them only roughly.", "Electrons, at the zone-boundary point k = (0.5, 0, 0): the conductivity mass is 9.1, and α uses ⟨√m⟩² = 14. Summed over the polar modes, α is 11.99, and with a mean phonon of 47 meV the length √(ħ/2mω) is 2.4 Å. The polaron is bound by 853 meV, and its mass is 4500. With the band's anisotropy, the coupling is taken to add to the polaron's mass as α = 13.50 would in a round band. By direction and band, the masses run from about 5.7 to 39 or more, so one mass stands for them only roughly. The polaron's binding and mass are unsure, since so strongly coupled a carrier may well trap itself and hop, which a large polaron's model doesn't describe. None of these numbers for the electrons counts as a value, since in r²SCAN another valley at a point near k = (0.05, 0, 0.27), or a flat stretch of the band, lies within 0.05 eV of their edge, and the model leaves that out.", "Holes, at Γ: the conductivity mass is 12, and α uses ⟨√m⟩² = 13. Summed over the polar modes, α is 12.07, and with a mean phonon of 46 meV the length √(ħ/2mω) is 2.5 Å. The polaron is bound by 845 meV, and its mass is 6600. With the band's anisotropy, the coupling is taken to add to the polaron's mass as α = 13.85 would in a round band. By direction and band, the masses run from about 7.0 to 35 or more, so one mass stands for them only roughly. The polaron's binding and mass count as no value, since so strongly coupled a carrier may well trap itself and hop, which a large polaron's model doesn't describe."]}, "run_times": {"this_property": ["r²SCAN DFPT Γ-point phonons, permittivity and Born charges with their ground state (20 atoms, 40 k-points, further k-points of its own for the field's response): 44 s on 16 vCPUs (AMD EPYC).", "r²SCAN single point with band energies, 2 runs (20 atoms, 30 k-points, bands at 105 k-points): 15 s each on 16 vCPUs (AMD EPYC).", "r²SCAN single point with band energies, 2 runs (20 atoms, 30 k-points, bands at 11 k-points): 15 to 33 s each on 4 vCPUs.", "Together these used 23 vCPU-minutes."]}}